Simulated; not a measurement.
{"formula": "MgMn3Ru3As4", "space_group": "P-6m2", "property": "surface energy and work function", "of": {"face": "(1 0 -1 1)", "terminations": ["Mg, with Ru at 0.30 Å beneath it as cut", "Mn, with As at 0.21 Å beneath it as cut"]}, "method": {"name": "r²SCAN on a slab", "program": "dft", "known_error": "In our r²SCAN tests on four faces of Fe and Ni, work functions were 0.25 to 1.0 eV too low, and Fe's mean surface energy matched measurement; other magnets' are untested."}, "notes": ["The slab was started in the crystal's magnetic order, and no other was tried at the face.", "The surface stress is rough: in our test on one face of a metal, it went from 0.8 to 1.9 N/m with the mesh and the thickness.", "The moments are sizes, for each element's outermost atoms, however deep those lie. Each is within a sphere whose radius is about 0.4 of its atom's shortest bond, so a change in that bond at the face changes the value by that alone.", "The cut breaks 12.9 Mn–As (2.57 to 2.65 Å), 11.1 Mn–Ru (2.93 Å), 5.5 Mg–As (2.87 Å), 5.5 Mg–Ru (3.13 Å), 5.5 Ru–As (2.46 Å) and 3.7 Ru–Ru (2.93 Å) bonds per nm², for the two new faces together.", "The slab's two sides differ, so its energy and stress are their means, and any pair of numbers is in the order of the terminations.", "The slab is bare and stoichiometric. A learned potential (PET-OMat) chose its cut and starting positions, from which r²SCAN relaxed it, with its middle held. A reconstruction may have been missed, and no other thickness was tried.", "The remaining notes are on the crystal's structure and ground state.", "r²SCAN can give a metal moments that are too large, or that the real one lacks, and can choose the wrong order."], "values": {"mean_surface_energy_J_per_m2": 1.15, "work_function_eV": [3.72, 4.12], "mean_tensile_surface_stress_averaged_over_directions_N_per_m": -0.4, "outer_atoms_move_out_from_slab_middle_A": [{"Mg": -0.45}, {"Mn": -0.14}], "moment_within_spheres_of_topmost_atoms_μB": [{"Mn": 3.75}, {"Mn": 4.06}], "their_moment_within_spheres_in_the_crystal_μB": [{"Mn": 3.52}, {"Mn": 3.52}]}, "structure": {"cell": {"a": 7.388, "c": 3.571}, "sites": [["Mg", "1a", 0, 0, 0], ["Mn", "3j", 0.5408, 0.4592, 0], ["Ru", "3k", 0.2012, 0.7988, 0.5], ["As", "1c", "1/3", "2/3", 0], ["As", "3k", 0.8245, 0.1755, 0.5]], "relaxed_in": "r²SCAN", "starting_structure": "a calculated one from the Open Quantum Materials Database", "slab": {"atoms": 44, "thickness_A": 12.5, "surface_cell": {"a": 7.39, "b": 8.21, "gamma": 63.2}}}, "ground_state": {"method": "r²SCAN", "program": "dft", "energy_above_hull_meV_per_atom": 59, "magnetic_order": "ferromagnetic"}, "notes_on_the_results": {"notes": ["Another cut of this face gives 1.15 J/m², as the mean of its two sides."]}, "run_times": {"this_property": ["The learned potential PET-OMat, first guess at the structure, which DFT may not use (11 atoms): 11 s on 4 vCPUs (AMD EPYC).", "The learned potential PET-OMat, screening and relaxations of candidate slabs, 4 runs (at most 96 atoms): from 95 s (1 face) to 6.0 min (9 faces) on 16 vCPUs (AMD EPYC), summing to 12 min.", "r²SCAN relaxation in a fixed cell, 4 runs (spin-polarised, cell with vacuum): from 1.8 min (22 atoms, 55 k-points, 7 steps) to 20 min (44 atoms, 25 k-points, 10 steps) on 16 vCPUs (Intel Xeon), summing to 38 min.", "r²SCAN single point, 7 runs (spin-polarised): from 56 s (11 atoms, 1,344 k-points) to 8.4 min (44 atoms, 64 k-points, cell with vacuum) on 16 vCPUs, summing to 18 min.", "Together these used 18 vCPU-hours.", "These runs were for 4 cuts of its faces together."]}}